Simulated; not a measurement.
{"material": "amorphous SiO₂/largely crystalline HfO₂ with an oxide layer of 50% Tl and 50% Y", "family": "dipole layers between amorphous silica and largely crystalline hafnia", "design": {"dopant": "Y", "codopant": "Tl", "share": 50}, "added_cations_1e14_per_cm2": {"Tl": 3.63, "Y": 3.63}, "method": "Learned potentials made this structure. NEP89 quenched the two films, and PET-MAD relaxed them, and then, with every mass set to 25 u, melted the middle of the stack at 5000 K, held it at 3200 K for 4.5 ps, cooled it to 1400 K in 9 ps and then to 100 K, and relaxed it. r²SCAN at 500 eV (PAW, Γ point, dipole correction) then relaxed it for up to 12 steps, towards 0.12 eV/Å. Atoms tagged 0 stayed where the potentials put them, and those tagged 2 moved as one body. The undoped stacks' and crystalline oxides' values were calculated beforehand in the DFT code, with the same PAW files. A threshold shift is the vacuum step of a blank, which is the same stack with a layer of HfO₂, less this stack's.", "check_against_measurements": "This method missed its check: for six elements, differences between mean shifts were 0.32 V off, where 0.25 was allowed and predicting no change gives 0.44. That supports a large change's direction, and not its size. The other quantities are unchecked. No measured shift was compared for Tl. Measured with Y alone, in other stacks: −0.14 V for 0.1 nm of its oxide, and −0.22 V for 0.7 nm (Zheng et al., IEEE Transactions on Electron Devices, 2022).", "limits": "There is no silicon channel, gate metal or fixed charge, and the layer was put at the interface by hand. The potentials have no explicit long-range electrostatics. PET-MAD's energies favour large dipoles more than r²SCAN's do, so it probably exaggerates differences between layers. The slab's free faces can set its gap. The melt's height is fixed by an assumed volume for each oxide, which the added thickness mostly repeats.", "note": "This is one small glass. Its step scatters from glass to glass by 0.6 to 1.2 V, depending on the layer, so only the mean of many is a prediction. A state's shares are as the DFT code divides it among the atoms, and another division would give other shares.", "zero_of_the_shifts": "The blank only adds HfO₂ to HfO₂, which should shift nothing, yet its vacuum step lies 0.26 ± 0.05 V from that of the stack with no layer, for an unknown cause. So the zero of these shifts is unsure by about that much, and those from the blank were mostly more negative than the measured ones.", "threshold_shift_of_all_cells_V": {"mean": -0.823, "standard_error": 0.08, "cells": 124, "mean_from_the_stack_with_no_layer": -0.56}, "r2SCAN": {"vacuum_step_hafnia_less_silica_eV": -0.268, "slab_gap_eV": 4.187, "highest_filled_state_shares": {"Si": 0.0, "O": 0.96, "Hf": 0.04, "Y": 0.0, "Tl": 0.0}, "lowest_empty_state_shares": {"Si": 0.05, "O": 0.42, "Hf": 0.01, "Y": 0.01, "Tl": 0.51}, "threshold_shift_V": -1.564, "largest_force_left_eV_per_angstrom": 0.052, "dopants": {"Tl": {"effective_coordination_number": 4.38, "oxygen_bond_angstrom": 2.783, "share_of_its_oxygens_on_Si": 0.93, "share_of_its_oxygens_on_Hf": 0.13}, "Y": {"effective_coordination_number": 4.89, "oxygen_bond_angstrom": 2.201, "share_of_its_oxygens_on_Si": 0.58, "share_of_its_oxygens_on_Hf": 0.53}}, "Si_O_Si_bridges": 41, "oxygens_on_one_Si": 14, "O_O_bonds": 0}, "structure_from_the_learned_potentials": {"cell_angstrom": [10.5, 10.5, 29.0], "elements": "Si O O O O Si O Si O O O O O O O O Si O O O O Si Si O Si Si Si Si O O O O O O O O O Si O O O Si Si O O O Si O Si Si Si Si O O Si O O O O O O O Si Si O O Si Si O Si O O Hf O O O Hf O O Hf O Hf Hf Hf O O O Hf Hf Hf O O O O O O O O O O O Hf O Hf Hf O O O Hf Hf O Hf O Hf O O O O O Hf Hf O O O O O Hf O O O O Hf Hf O Hf O O O O O O O Hf Hf O O Y O Tl Y O O Tl O Y O Y Tl Tl O", "tags": "1111100110011010000000000111011101111111110010011001101101101011000000012121111111212112121212121221222211211111112122222122211122122111222212221111111111111111", "positions_angstrom": [[1.715, 9.613, 11.062], [5.655, 3.542, 10.781], [9.019, 1.162, 13.994], [2.108, 8.078, 10.867], [4.256, 0.211, 10.251], [8.188, 0.898, 6.681], [1.486, 5.811, 5.032], [4.294, 0.258, 11.86], [0.088, 6.948, 11.992], [5.612, 6.841, 7.028], [10.018, 4.666, 8.291], [8.093, 3.146, 9.846], [8.976, 6.435, 14.08], [2.063, 1.444, 7.652], [8.962, 8.913, 10.047], [3.98, 1.221, 5.703], [5.26, 0.381, 6.274], [0.76, 6.857, 7.347], [5.217, 0.581, 7.874], [10.128, 4.132, 5.785], [8.543, 2.496, 7.008], [6.962, 6.324, 7.827], [1.515, 7.2, 5.941], [6.756, 0.891, 5.869], [4.861, 9.972, 8.983], [1.466, 6.574, 11.193], [9.157, 2.056, 10.452], [1.496, 2.375, 15.916], [9.312, 0.175, 5.707], [4.492, 1.772, 12.382], [7.44, 5.209, 11.644], [2.484, 5.767, 12.115], [3.102, 7.544, 6.155], [0.3, 9.892, 11.793], [5.251, 9.668, 12.51], [0.173, 8.283, 14.433], [6.281, 9.366, 9.571], [8.581, 2.455, 13.171], [1.786, 10.372, 9.68], [10.35, 1.608, 9.369], [6.613, 5.401, 9.14], [5.215, 8.919, 14.033], [1.259, 4.335, 5.745], [4.125, 8.691, 8.29], [1.336, 5.824, 9.717], [7.865, 5.227, 6.962], [2.407, 1.551, 6.022], [8.735, 8.739, 12.662], [9.749, 7.55, 13.287], [0.943, 5.465, 8.168], [9.067, 4.085, 7.04], [7.771, 9.14, 8.97], [7.05, 2.227, 12.606], [0.387, 9.993, 7.571], [9.192, 9.695, 11.441], [0.358, 3.504, 15.705], [1.448, 0.438, 5.326], [8.548, 0.639, 11.041], [3.646, 8.93, 14.452], [7.754, 7.709, 8.26], [9.625, 2.735, 11.883], [8.077, 10.421, 8.026], [7.036, 4.36, 10.357], [5.634, 2.974, 12.319], [0.643, 8.482, 5.388], [5.111, 9.277, 5.95], [0.287, 9.986, 5.948], [4.492, 8.036, 6.833], [2.027, 2.975, 5.288], [0.948, 0.635, 8.572], [1.867, 4.512, 7.248], [1.736, 1.475, 14.617], [8.484, 9.649, 22.43], [6.368, 4.235, 18.3], [4.603, 9.642, 23.916], [8.971, 4.506, 18.132], [10.462, 8.235, 16.682], [8.85, 2.833, 20.186], [8.424, 3.766, 14.12], [2.234, 6.055, 18.575], [0.579, 8.833, 18.655], [4.809, 7.847, 19.767], [0.649, 0.887, 23.527], [9.021, 4.176, 16.029], [7.368, 0.9, 22.146], [8.687, 6.082, 20.252], [8.138, 2.528, 16.627], [5.9, 0.895, 23.54], [7.367, 6.068, 18.22], [3.241, 6.133, 22.436], [3.484, 9.695, 20.261], [1.794, 9.635, 23.954], [5.999, 9.559, 19.923], [4.603, 6.136, 23.917], [3.38, 7.772, 18.311], [1.795, 6.132, 23.954], [3.912, 1.051, 18.225], [7.048, 6.148, 23.968], [1.798, 2.634, 23.953], [0.782, 6.261, 19.967], [4.653, 4.392, 21.952], [0.651, 7.885, 23.531], [4.649, 0.89, 21.955], [0.65, 4.385, 23.53], [2.706, 2.787, 18.347], [1.481, 9.426, 16.328], [4.606, 2.644, 23.909], [3.513, 6.127, 20.337], [7.577, 2.673, 18.648], [9.946, 7.797, 19.892], [0.989, 6.54, 17.045], [5.004, 0.801, 19.895], [1.218, 4.027, 18.876], [10.048, 4.502, 19.864], [9.896, 0.899, 21.943], [3.485, 2.684, 20.26], [9.9, 7.894, 21.947], [4.653, 7.884, 21.958], [9.853, 9.648, 23.901], [5.9, 4.395, 23.542], [8.486, 6.148, 22.435], [7.517, 5.583, 16.204], [7.371, 7.896, 22.15], [7.049, 2.646, 23.962], [7.046, 9.646, 23.959], [8.657, 9.38, 20.187], [4.976, 4.416, 19.88], [6.934, 0.772, 18.176], [2.122, 0.885, 22.139], [9.854, 6.143, 23.908], [6.052, 2.542, 20.055], [8.484, 2.649, 22.431], [3.239, 9.636, 22.437], [8.836, 9.631, 16.804], [7.578, 9.361, 18.509], [6.296, 7.849, 18.09], [9.898, 4.397, 21.946], [2.126, 7.884, 22.146], [7.371, 4.402, 22.151], [2.122, 4.384, 22.14], [1.341, 1.561, 17.37], [9.856, 2.645, 23.903], [5.902, 7.892, 23.544], [3.239, 2.636, 22.432], [6.017, 6.156, 19.887], [2.893, 3.186, 16.278], [7.774, 0.528, 15.622], [5.31, 4.07, 13.444], [5.009, 2.412, 15.565], [2.424, 9.853, 18.208], [8.906, 7.503, 18.127], [6.148, 9.812, 14.984], [4.851, 6.817, 11.204], [5.665, 7.377, 13.762], [7.007, 5.646, 13.798], [3.706, 4.597, 18.29], [1.729, 9.879, 14.269], [3.127, 6.171, 14.682], [1.875, 3.266, 12.358], [2.708, 10.344, 12.153]]}, "structure_after_r2SCAN": {"cell_angstrom": [10.5, 10.5, 29.0], "elements": "Si O O O O Si O Si O O O O O O O O Si O O O O Si Si O Si Si Si Si O O O O O O O O O Si O O O Si Si O O O Si O Si Si Si Si O O Si O O O O O O O Si Si O O Si Si O Si O O Hf O O O Hf O O Hf O Hf Hf Hf O O O Hf Hf Hf O O O O O O O O O O O Hf O Hf Hf O O O Hf Hf O Hf O Hf O O O O O Hf Hf O O O O O Hf O O O O Hf Hf O Hf O O O O O O O Hf Hf O O Y O Tl Y O O Tl O Y O Y Tl Tl O", "tags": "1111100110011010000000000111011101111111110010011001101101101011000000012121111111212112121212121221222211211111112122222122211122122111222212221111111111111111", "positions_angstrom": [[1.715, 9.596, 11.044], [5.645, 3.507, 10.745], [8.992, 1.021, 13.892], [2.095, 8.06, 10.844], [4.261, 0.216, 10.244], [8.188, 0.898, 6.681], [1.486, 5.811, 5.032], [4.301, 0.221, 11.851], [0.052, 6.907, 11.904], [5.612, 6.841, 7.028], [10.018, 4.666, 8.291], [8.088, 3.12, 9.818], [8.985, 6.362, 14.021], [2.063, 1.444, 7.652], [8.969, 8.894, 10.035], [3.98, 1.221, 5.703], [5.26, 0.381, 6.274], [0.76, 6.857, 7.347], [5.217, 0.581, 7.874], [10.128, 4.132, 5.785], [8.543, 2.496, 7.008], [6.962, 6.324, 7.827], [1.515, 7.2, 5.941], [6.756, 0.891, 5.869], [4.861, 9.972, 8.983], [1.469, 6.553, 11.175], [9.148, 2.03, 10.423], [1.564, 2.195, 15.819], [9.312, 0.175, 5.707], [4.49, 1.734, 12.375], [7.435, 5.148, 11.639], [2.469, 5.771, 12.13], [3.102, 7.544, 6.155], [0.299, 9.87, 11.77], [5.276, 9.635, 12.479], [0.212, 8.152, 14.358], [6.283, 9.368, 9.565], [8.57, 2.347, 13.121], [1.794, 10.376, 9.674], [10.345, 1.606, 9.338], [6.622, 5.387, 9.13], [5.262, 8.821, 13.967], [1.259, 4.335, 5.745], [4.125, 8.691, 8.29], [1.366, 5.802, 9.701], [7.865, 5.227, 6.962], [2.407, 1.551, 6.022], [8.736, 8.698, 12.642], [9.74, 7.479, 13.222], [0.943, 5.465, 8.168], [9.067, 4.085, 7.04], [7.772, 9.14, 8.971], [7.048, 2.171, 12.527], [0.387, 9.993, 7.571], [9.193, 9.673, 11.435], [0.449, 3.341, 15.574], [1.448, 0.438, 5.326], [8.542, 0.605, 10.993], [3.691, 8.746, 14.358], [7.754, 7.709, 8.26], [9.628, 2.677, 11.856], [8.077, 10.421, 8.026], [7.03, 4.329, 10.34], [5.634, 2.929, 12.28], [0.643, 8.482, 5.388], [5.111, 9.277, 5.95], [0.287, 9.986, 5.948], [4.492, 8.036, 6.833], [2.027, 2.975, 5.288], [0.948, 0.635, 8.572], [1.867, 4.512, 7.248], [1.759, 1.297, 14.512], [8.622, 9.353, 22.343], [6.504, 3.95, 18.237], [4.742, 9.346, 23.829], [9.099, 4.247, 18.067], [10.558, 7.989, 16.612], [8.991, 2.548, 20.099], [8.454, 3.643, 14.085], [2.357, 5.755, 18.488], [0.686, 8.582, 18.576], [4.934, 7.561, 19.688], [0.788, 0.592, 23.44], [9.11, 3.952, 15.993], [7.507, 0.604, 22.06], [8.812, 5.803, 20.165], [8.269, 2.281, 16.561], [6.039, 0.599, 23.453], [7.489, 5.792, 18.199], [3.379, 5.837, 22.349], [3.613, 9.392, 20.171], [1.933, 9.339, 23.867], [6.116, 9.286, 19.828], [4.742, 5.841, 23.83], [3.506, 7.471, 18.221], [1.934, 5.837, 23.868], [4.004, 0.764, 18.133], [7.187, 5.853, 23.881], [1.937, 2.338, 23.866], [0.9, 5.988, 19.858], [4.792, 4.097, 21.865], [0.79, 7.59, 23.444], [4.788, 0.594, 21.868], [0.789, 4.09, 23.443], [2.811, 2.501, 18.245], [1.603, 9.156, 16.256], [4.745, 2.349, 23.822], [3.629, 5.826, 20.236], [7.708, 2.38, 18.584], [10.067, 7.522, 19.81], [1.102, 6.291, 16.958], [5.104, 0.521, 19.811], [1.347, 3.745, 18.815], [10.181, 4.222, 19.794], [10.035, 0.604, 21.856], [3.613, 2.391, 20.162], [10.039, 7.598, 21.86], [4.792, 7.589, 21.871], [9.992, 9.353, 23.814], [6.038, 4.099, 23.455], [8.625, 5.853, 22.349], [7.608, 5.357, 16.164], [7.51, 7.601, 22.063], [7.188, 2.351, 23.875], [7.184, 9.351, 23.872], [8.775, 9.096, 20.096], [5.094, 4.11, 19.796], [7.069, 0.49, 18.068], [2.261, 0.59, 22.052], [9.993, 5.848, 23.822], [6.183, 2.24, 19.974], [8.623, 2.354, 22.344], [3.378, 9.34, 22.35], [8.933, 9.357, 16.706], [7.689, 9.079, 18.432], [6.407, 7.556, 18.03], [10.036, 4.101, 21.859], [2.265, 7.588, 22.059], [7.509, 4.106, 22.064], [2.261, 4.089, 22.054], [1.402, 1.361, 17.245], [9.995, 2.349, 23.816], [6.04, 7.597, 23.458], [3.377, 2.341, 22.345], [6.133, 5.862, 19.829], [2.973, 2.969, 16.179], [7.863, 0.3, 15.583], [5.322, 4.013, 13.419], [5.152, 2.366, 15.518], [2.565, 9.529, 18.127], [9.023, 7.239, 18.047], [6.146, 9.702, 14.969], [4.858, 6.726, 11.23], [5.761, 7.303, 13.672], [7.039, 5.533, 13.835], [3.837, 4.293, 18.188], [1.784, 9.704, 14.23], [3.167, 6.127, 14.718], [1.84, 3.231, 12.475], [2.726, 10.289, 12.135]]}, "run_times": ["melt and quench of 2 cells with the learned potential PET-MAD, 64 runs (160 atoms): 2,143 to 5,660 s each on 4 vCPUs (AMD EPYC, Intel Xeon).", "r²SCAN relaxation, 124 runs (160 atoms): 97 to 1,588 s each on 16 vCPUs (AMD EPYC, Intel Xeon).", "HSE06 single point, 4 runs (160 atoms): 531 to 1,010 s each on 16 vCPUs (AMD EPYC, Intel Xeon)."]}